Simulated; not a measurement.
{"fragment": "CCHCO", "formula": "C3HO", "face": "Ir(211)", "about": "Part of a network of reactions for the thermal atomic layer deposition of Ir on itself. The slab was cut from the crystal at rev-vdW-DF2's lattice (a = 3.859 Å), and is 8.5 Å thick, with its lowest 50% of atoms held. It has (111) terraces three atoms wide, between (100) steps. In rev-vdW-DF2's tests of this slab with Cl, CO and an adatom, a finer k-mesh than the energies' moved an energy of adsorption by up to 0.008 eV (0.4%), a wider cell (where the site was the same) by 0.009 eV (0.5%), and more held layers by 0.02 eV (1.2%), where the percentages are of those energies' mean size.", "method": "Plane-wave PAW DFT. rev-vdW-DF2 made the structures and vibrations, from starts that learned potentials proposed, and r²SCAN+rVV10, optB88-vdW and RPBE are single points on those structures. optB88-vdW is close kin to rev-vdW-DF2, so their agreement shows little, and RPBE has no dispersion, so it binds large fragments too weakly. A star marks what is adsorbed. Each fragment is alone in its cell on a clean face, where a film that grows is crowded and rough. Energies are electronic, with no zero-point energy unless they say so. The slab is Ir72, with its lowest 36 atoms held, in a cell of 1.09 nm² by 25 Å, with a dipole correction. Its k-mesh is 2×2 shifted for structures and 3×3 shifted for energies, which are extrapolated from a Gaussian smearing of 0.2 eV. Each energy had a search for lower electronic states. rev-vdW-DF2's also tested for a magnet, and the other methods have spin only where it found one. Free molecules and solids were relaxed in rev-vdW-DF2 too, in cells and meshes of their own, and each method has one cutoff for them and the slab. Atoms count as bonded within 1.22 times the sum of their covalent radii plus 0.1 Å, and hollows of different stacking aren't told apart. Wavenumbers are with the slab held still, so by the reduced mass the stretch of a bond to one of its atoms is too low, by up to about half where that atom is much the lighter.", "search": "The learned potential PET-MAD relaxed 112 starts, which were made by docking it at random sites. It then tried 64 changes to the lowest. Another learned potential relaxed 144 more starts. DFT relaxed 5 of the proposed structures.", "known_errors": ["Against 9 binding energies of H, O and small molecules on Ru, Rh and Ir, derived from measurements, the mean absolute error was 0.33 eV (29% of the mean size) in rev-vdW-DF2, 0.49 (43%) in r²SCAN+rVV10, 0.33 (29%) in optB88-vdW and 0.29 (25%) in RPBE. In rev-vdW-DF2, all of them were too strong. RPBE's error is mostly that of NH₃ and two alkanes, which it binds too weakly or not at all. In rev-vdW-DF2, 7 differences between them of over 0.2 eV (0.61 on average) were 25% off, and 100% had the right sign. So rev-vdW-DF2 missed our pass mark (0.2 eV and 25%, with differences under 50% off and 85% right in sign). Trends between faces are barely tested. No measured case had a halogen, a precursor or a large ligand, or was on Mo or a compound.", "A random 75 early fragments were searched again, about three times as hard and from another seed. In rev-vdW-DF2 that found a state over 0.1 eV lower (3% of a mean formation energy) in 6 of them, by at most 0.8 eV. The larger ones among them had had about 50 to 65 starts on PET-MAD, where later ones have 112."], "first_starts_that_became_something_else_on_PET-MAD": {"CHC* + CO*": 1}, "formation_energy_eV": {"reaction": "3 CH4(g) + H2O(g) → CCHCO* + 6.5 H2(g)", "rev-vdW-DF2": 3.1, "r²SCAN+rVV10": 3.42, "optB88-vdW": 3.18, "RPBE": 4.26, "range": "1.16 eV, 33% of their mean size (0.32 eV without RPBE)", "signs": "agree"}, "in_rev-vdW-DF2": {"bonded": "C to 3 Ir; C to 1 Ir (×2)", "bonds_to_the_slab_Å": {"C1–Ir(s)": [2.02, 2.03, 2.06], "C2–Ir(s)": [2.27], "C4–Ir(s)": [2.04]}, "own_bonds_Å": {"C1–C2": 1.46, "C2–H3": 1.1, "C2–C4": 1.48, "C4–O5": 1.21}, "bader_charge_e": -0.54, "bader_charges_e": {"C1": -0.35, "C2": -0.07, "H3": 0.09, "C4": 0.82, "O5": -1.03}, "work_function_eV": {"clean": 5.53, "with_it": 5.8}, "d_band_centre_of_the_bonded_atoms_when_clean_eV": -2.1, "largest_move_of_a_slab_atom_Å": 0.14, "wavenumbers_cm-1": "58 181 248 310 409 446 496 555 645 841 945 1104 1221 1658 3006", "poses_and_their_eV_above_it_on_the_structures_mesh": [["C to 3 Ir; C to 1 Ir (×2)", 0.0], ["C to 2 Ir; C to 1 Ir (×2); O to 1 Ir", 0.44], ["C to 3 Ir; C to 1 Ir; C to 2 Ir; O to 1 Ir", 0.5], ["C to 3 Ir; C to 1 Ir (×2); O to 1 Ir", 0.54], ["C to 3 Ir; C to 1 Ir", 0.55]], "structure_Å": "C1 0.00 0.00 0.13; C2 -0.84 -0.43 1.24; H3 -1.11 0.32 2.01; C4 -0.68 -1.83 1.69; O5 -0.71 -2.29 2.81; Ir(s) -1.25 0.60 -1.39; Ir(s) 0.91 -1.20 -1.23; Ir(s) 1.23 1.42 -0.59; Ir(s) -2.63 -1.19 0.06; Ir(s) -0.60 -3.03 0.04"}, "run_times": ["a search for a fragment's poses with the learned potential PET-MAD (77 atoms): 463 s on 16 vCPUs (AMD EPYC).", "relaxations with a learned potential, and not DFT (77 atoms): 27 s on one shared H100.", "rev-vdW-DF2 relaxation of a slab, 6 runs (72 to 77 atoms): 37 to 440 s each on 16 vCPUs (AMD EPYC, Intel Xeon).", "rev-vdW-DF2 single point on a slab, with a search for lower electronic states, 3 runs (72 to 77 atoms): 23 to 840 s each on 16 vCPUs (AMD EPYC, Intel Xeon).", "r²SCAN+rVV10 single point on a slab, with a search for lower electronic states, 2 runs (72 to 77 atoms): 120 to 286 s each on 16 vCPUs (AMD EPYC, Intel Xeon).", "optB88-vdW single point on a slab, with a search for lower electronic states, 2 runs (72 to 77 atoms): 48 to 82 s each on 16 vCPUs (AMD EPYC, Intel Xeon).", "RPBE single point on a slab, with a search for lower electronic states, 2 runs (72 to 77 atoms): 37 to 48 s each on 16 vCPUs (AMD EPYC).", "rev-vdW-DF2 force constants of an adsorbate by finite differences in the DFT code (77 atoms): 554 s on 16 vCPUs (AMD EPYC)."]}